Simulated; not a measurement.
{"formula": "Ir2ZnSn2", "space_group": "Immm", "property": "Mössbauer parameters", "of": {"nucleus": "193Ir"}, "method": {"name": "r²SCAN", "program": "dft", "known_error": "These runs use's own PAW data, which differ from the ground state's."}, "notes": ["Spin–orbit coupling is left out, which can move the gradients at and beside Ir and Sn. In our tests it moved some heavy elements' by next to nothing, and Bi's in Bi₂Se₃ by over half."], "values": {"sites": {"Ir": {"isomer_shift_mm_per_s": -0.47, "quadrupole_splitting_mm_per_s": -2.38, "Vzz_1e21_V_per_m2": -15.3, "asymmetry": 0.21, "Vzz_axis": "along b (towards a neighbouring Ir)"}}}, "structure": {"cell": {"a": 4.027, "b": 5.64, "c": 7.785}, "sites": [["Ir", "4g", 0, 0.2638, 0], ["Zn", "2b", 0, 0.5, 0.5], ["Sn", "4i", 0, 0, 0.3001]], "relaxed_in": "r²SCAN", "starting_structure": "a calculated one from the Alexandria database"}, "ground_state": {"method": "r²SCAN", "program": "dft", "energy_above_hull_meV_per_atom": 77, "magnetic_order": "none"}, "notes_on_the_results": {"notes": ["The parameters are for atoms at rest. Velocities are for the γ ray of 73 keV. The splitting has the sign of eQVzz, for the ground level's tabulated quadrupole moment Q of +751 mb (Stone, IAEA, INDC(NDS)-0833, 2021).", "By Löwdin's projections in the DFT code, Ir's d orbitals hold 8.29 electrons, and dxy + dx²−y² − (dxz + dyz)/2 − dz² is +0.10, with z along the axis of Vzz. These counts move charge from anions to cations, so they compare only between sites with like neighbours, and to about 0.03 electron. A positive imbalance makes Vzz more positive, but uneven p orbitals, which aren't counted, often outweigh it.", "The isomer shift is against Ir metal, from the density at the nucleus by a straight line that is fitted to the measured shifts of 7 sites. So few sites make the known error itself unsure, and five of them are complex ions, which we calculated in salts of our own choice."]}, "run_times": {"this_property": ["r²SCAN single point with electric field gradients (5 atoms, 4,800 k-points): 85 s on 4 vCPUs (Intel Xeon).", "r²SCAN single point with electric field gradients on a coarser k-mesh as a check (5 atoms, 2,048 k-points): 17 s on 4 vCPUs (Intel Xeon).", "r²SCAN single point (5 atoms, 1,152 k-points): 27 s on 4 vCPUs (Intel Xeon).", "Together these used 8.6 vCPU-minutes."]}}